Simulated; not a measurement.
{"material": "amorphous HfTiO₄ on InGaAs₂", "family": "amorphous insulators on silicon, germanium and other cubic channels", "design": {"channel": "InGaAs2", "host": "Ti", "guest": "Hf", "share": 0.5, "nitrogen": 0}, "what": "one cell of amorphous HfTiO₄", "formula": "Hf17Ti17O68", "method": "Quenched from the melt with the learned potential PET-MAD, which also gave the vibrations, and relaxed with its cell in r²SCAN (our DFT code). The gap with vibrations is from one snapshot, so its difference from the gap at rest is noisy. A gap is at Γ. It passes over one filled level for every 20 anions, and up to as many empty ones that are spread over fewer than ten atoms. The optical permittivity is from r²SCAN in VASP.", "check_against_measurements": {"summary": "This method failed its check, against internal photoemission from one group on 12 channels and photoemission from seven groups on silicon. Between channels, a change in the insulator's conduction edge over the channel's valence edge was 0.68 eV off (root mean square), where 0.5 was allowed and predicting no change gives 0.70. A change of insulator was 0.69 eV off for electrons, against 0.64, and 0.87 for holes, against 0.92. Without silica, both were about twice as far off as predicting no change. Against internal photoemission, the conduction edges of insulators other than silica lay 0.5 eV too low on silicon, on average, and 0.5 eV too high on germanium. Barriers for holes were 0.7 eV too high on average, and Al₂O₃'s and HfO₂'s on silicon 0.9 to 2.3 eV too high. Nine of the alloy channels weren't compared, SiGe among them. The channel's gap, which the barrier for electrons subtracts, is unchecked, as are the density, the permittivity and the bonds.", "properties": {}}, "caveats": ["By our own rule, a cell is partly crystallised if its cations' strongest Bragg peak is over half a perfect crystal's. Glassy ones have 0.15 to 0.4 of it, and some lie between.", "The hybrid's gaps of these glasses can miss those of real films by about 2 eV either way. Silica's is 9.9 eV against a measured 8.9 (Afanas'ev and Stesmans, 2000)."], "quench_ps": 14.1, "partly_crystallised": false, "density_g_cm3": 6.22, "optical_permittivity_zz": 4.417, "gap_ev": {"r2scan": 3.61, "hse06": 4.833, "dielectric_dependent_pbe0": 5.371, "dielectric_dependent_pbe0_with_vibrations": 5.045}, "cations": {"Hf": {"anions_around": 6.412, "median_bond_angstrom": 2.124}, "Ti": {"anions_around": 5.294, "median_bond_angstrom": 1.903}}, "largest_force_left_ev_angstrom": 0.055, "structure_from_learned_potential": {"lattice_angstrom": [[10.966, 0.0, 0.0], [0.0, 10.966, 0.0], [0.0, 0.0, 10.966]], "sites_fractional": [["O", 0.0055, 0.8922, 0.7978], ["Hf", 0.1527, 0.0666, 0.5855], ["Hf", 0.0722, 0.7714, 0.6466], ["O", 0.9822, 0.9229, 0.2868], ["Hf", 0.4963, 0.2318, 0.6514], ["O", 0.4249, 0.3387, 0.3297], ["O", 0.4996, 0.0229, 0.6841], ["Hf", 0.8347, 0.2841, 0.1619], ["O", 0.3631, 0.5632, 0.1736], ["O", 0.7359, 0.4319, 0.8498], ["Ti", 0.8571, 0.909, 0.1709], ["O", 0.6065, 0.6397, 0.6427], ["O", 0.2351, 0.2621, 0.9544], ["O", 0.3196, 0.0173, 0.5015], ["O", 0.5523, 0.8512, 0.8825], ["Ti", 0.9353, 0.5923, 0.1592], ["O", 0.8065, 0.094, 0.4518], ["O", 0.0085, 0.3066, 0.1108], ["Ti", 0.5891, 0.0092, 0.8316], ["O", 0.3628, 0.5695, 0.7081], ["O", 0.7713, 0.9047, 0.0135], ["Hf", 0.3818, 0.1547, 0.3508], ["O", 0.5166, 0.8012, 0.3328], ["O", 0.7636, 0.6936, 0.8571], ["O", 0.4721, 0.3825, 0.0195], ["O", 0.7219, 0.2852, 0.017], ["O", 0.0213, 0.9563, 0.0288], ["O", 0.5226, 0.1892, 0.4691], ["O", 0.3209, 0.0813, 0.8382], ["O", 0.8752, 0.7435, 0.1481], ["Ti", 0.1741, 0.3475, 0.5407], ["Ti", 0.3446, 0.6114, 0.5516], ["Ti", 0.8828, 0.9748, 0.8878], ["O", 0.6364, 0.193, 0.7755], ["O", 0.7458, 0.9711, 0.7928], ["O", 0.1744, 0.7732, 0.189], ["O", 0.0259, 0.9457, 0.5477], ["Ti", 0.1042, 0.2731, 0.2604], ["O", 0.9459, 0.2857, 0.3273], ["Hf", 0.1235, 0.4064, 0.0043], ["O", 0.8155, 0.4751, 0.1242], ["O", 0.1153, 0.1135, 0.7594], ["O", 0.2715, 0.5201, 0.9431], ["O", 0.4895, 0.5764, 0.42], ["O", 0.4018, 0.3228, 0.7879], ["Ti", 0.3667, 0.134, 0.0034], ["Hf", 0.1716, 0.9534, 0.8814], ["O", 0.0508, 0.6238, 0.7407], ["O", 0.2288, 0.7902, 0.9215], ["Ti", 0.7777, 0.2624, 0.8375], ["Hf", 0.5839, 0.3941, 0.4102], ["O", 0.0107, 0.4288, 0.5322], ["Ti", 0.6998, 0.5757, 0.7554], ["Ti", 0.4025, 0.4827, 0.8445], ["O", 0.6906, 0.2591, 0.2934], ["Hf", 0.6091, 0.7376, 0.4927], ["O", 0.3076, 0.9761, 0.2797], ["O", 0.9835, 0.3974, 0.8927], ["Ti", 0.6999, 0.0925, 0.3089], ["Ti", 0.3793, 0.9221, 0.6209], ["O", 0.2091, 0.7024, 0.5471], ["O", 0.5509, 0.5551, 0.8767], ["O", 0.2251, 0.9043, 0.6941], ["O", 0.1526, 0.3685, 0.7154], ["Ti", 0.6711, 0.7723, 0.9639], ["Hf", 0.1372, 0.9478, 0.1792], ["O", 0.769, 0.4061, 0.457], ["O", 0.27, 0.4677, 0.499], ["Hf", 0.9825, 0.4588, 0.7257], ["O", 0.265, 0.0048, 0.0444], ["Ti", 0.444, 0.9066, 0.227], ["Hf", 0.5161, 0.6392, 0.2312], ["O", 0.5378, 0.0453, 0.2688], ["Hf", 0.6433, 0.4591, 0.0219], ["Hf", 0.873, 0.5654, 0.463], ["Hf", 0.8795, 0.262, 0.5028], ["O", 0.8321, 0.5484, 0.6532], ["O", 0.7256, 0.6422, 0.3886], ["O", 0.9401, 0.7354, 0.5169], ["O", 0.0797, 0.5786, 0.0692], ["Hf", 0.8716, 0.9045, 0.4523], ["O", 0.5774, 0.4635, 0.2143], ["O", 0.7208, 0.8667, 0.5395], ["Ti", 0.3914, 0.3857, 0.1706], ["O", 0.9731, 0.5604, 0.3114], ["O", 0.4225, 0.7815, 0.1187], ["O", 0.2942, 0.2153, 0.6169], ["O", 0.1201, 0.1234, 0.2237], ["Hf", 0.252, 0.6798, 0.0616], ["O", 0.4345, 0.7827, 0.562], ["O", 0.8597, 0.2935, 0.6891], ["O", 0.8812, 0.1377, 0.896], ["O", 0.3764, 0.1992, 0.1625], ["O", 0.52, 0.0794, 0.9739], ["O", 0.2189, 0.248, 0.3958], ["O", 0.6327, 0.6548, 0.082], ["Ti", 0.2369, 0.2305, 0.7877], ["O", 0.7503, 0.9095, 0.2981], ["O", 0.2173, 0.3803, 0.1747], ["O", 0.0472, 0.2009, 0.5381], ["O", 0.8101, 0.0949, 0.1803], ["O", 0.5559, 0.3867, 0.591]]}, "structure_after_r2scan": {"lattice_angstrom": [[10.814, -0.158, 0.001], [-0.158, 10.975, 0.281], [0.001, 0.281, 11.112]], "sites_fractional": [["O", 0.9747, 0.8877, 0.8193], ["Hf", 0.1368, 0.0739, 0.6065], ["Hf", 0.07, 0.7773, 0.6746], ["O", 0.9909, 0.9281, 0.2973], ["Hf", 0.4805, 0.2141, 0.6428], ["O", 0.4365, 0.3158, 0.3265], ["O", 0.4597, 0.9881, 0.6851], ["Hf", 0.8413, 0.2804, 0.1561], ["O", 0.3651, 0.5546, 0.1758], ["O", 0.7475, 0.4386, 0.83], ["Ti", 0.8664, 0.9078, 0.1697], ["O", 0.5691, 0.6238, 0.6134], ["O", 0.2455, 0.2688, 0.9505], ["O", 0.2723, 0.007, 0.4942], ["O", 0.505, 0.831, 0.8768], ["Ti", 0.9403, 0.5917, 0.1624], ["O", 0.8086, 0.0919, 0.4545], ["O", 0.022, 0.2773, 0.1144], ["Ti", 0.5262, 0.9946, 0.838], ["O", 0.364, 0.6102, 0.7547], ["O", 0.758, 0.8862, 0.0261], ["Hf", 0.3889, 0.125, 0.3396], ["O", 0.5506, 0.7993, 0.2875], ["O", 0.7434, 0.708, 0.8167], ["O", 0.4755, 0.3869, 0.0049], ["O", 0.7258, 0.2868, 0.007], ["O", 0.0056, 0.958, 0.0529], ["O", 0.4875, 0.1338, 0.4863], ["O", 0.3913, 0.1252, 0.8401], ["O", 0.8882, 0.7451, 0.1623], ["Ti", 0.1769, 0.3768, 0.5482], ["Ti", 0.3725, 0.6317, 0.6007], ["Ti", 0.845, 0.9673, 0.893], ["O", 0.6215, 0.1798, 0.7723], ["O", 0.6952, 0.9489, 0.8213], ["O", 0.1716, 0.7795, 0.1859], ["O", 0.0033, 0.9508, 0.5773], ["Ti", 0.116, 0.2724, 0.2691], ["O", 0.9505, 0.2802, 0.3238], ["Hf", 0.1236, 0.4002, 0.0045], ["O", 0.823, 0.4718, 0.1203], ["O", 0.1303, 0.1167, 0.7863], ["O", 0.2706, 0.5217, 0.9546], ["O", 0.5604, 0.5753, 0.3779], ["O", 0.4, 0.3522, 0.7614], ["Ti", 0.365, 0.1324, 0.0072], ["Hf", 0.1343, 0.95, 0.8977], ["O", 0.0329, 0.6221, 0.7594], ["O", 0.2059, 0.7923, 0.9299], ["Ti", 0.7617, 0.2566, 0.8264], ["Hf", 0.6043, 0.3965, 0.3857], ["O", 0.0202, 0.4508, 0.5515], ["Ti", 0.6845, 0.5796, 0.7309], ["Ti", 0.4033, 0.4787, 0.8611], ["O", 0.7041, 0.2578, 0.2946], ["Hf", 0.6147, 0.7428, 0.4626], ["O", 0.3352, 0.9559, 0.2528], ["O", 0.9755, 0.3882, 0.9031], ["Ti", 0.7132, 0.0832, 0.3112], ["Ti", 0.3422, 0.8971, 0.599], ["O", 0.2367, 0.7429, 0.599], ["O", 0.5611, 0.5514, 0.863], ["O", 0.207, 0.9215, 0.7172], ["O", 0.1428, 0.3745, 0.7341], ["Ti", 0.6536, 0.7768, 0.9291], ["Hf", 0.1449, 0.9525, 0.1971], ["O", 0.7857, 0.4202, 0.4418], ["O", 0.2967, 0.4975, 0.5445], ["Hf", 0.9596, 0.4577, 0.7375], ["O", 0.2322, 0.0285, 0.0358], ["Ti", 0.4726, 0.9131, 0.1794], ["Hf", 0.5268, 0.638, 0.2015], ["O", 0.548, 0.047, 0.2744], ["Hf", 0.6555, 0.4586, 0.0062], ["Hf", 0.8992, 0.5739, 0.4624], ["Hf", 0.8756, 0.2595, 0.4944], ["O", 0.8207, 0.5567, 0.6387], ["O", 0.785, 0.6994, 0.3995], ["O", 0.9808, 0.733, 0.5245], ["O", 0.0808, 0.5685, 0.0736], ["Hf", 0.8754, 0.8809, 0.4581], ["O", 0.5807, 0.4539, 0.189], ["O", 0.7194, 0.8595, 0.5474], ["Ti", 0.4038, 0.3792, 0.1678], ["O", 0.9887, 0.5509, 0.3086], ["O", 0.4205, 0.7734, 0.1028], ["O", 0.2816, 0.2222, 0.6148], ["O", 0.1855, 0.1236, 0.2855], ["Hf", 0.2478, 0.6788, 0.0665], ["O", 0.4403, 0.7927, 0.5191], ["O", 0.8486, 0.2928, 0.6815], ["O", 0.8588, 0.1276, 0.8832], ["O", 0.3983, 0.2001, 0.1499], ["O", 0.492, 0.0141, 0.0224], ["O", 0.1915, 0.3434, 0.3952], ["O", 0.643, 0.6522, 0.0546], ["Ti", 0.2414, 0.2531, 0.7866], ["O", 0.7592, 0.9162, 0.3029], ["O", 0.2274, 0.3657, 0.1655], ["O", 0.0447, 0.2152, 0.5458], ["O", 0.8151, 0.0955, 0.1739], ["O", 0.5655, 0.35, 0.5567]]}, "run_times": ["r²SCAN and HSE06 on the channel's crystal in our DFT code (8 atoms): 279 s on 16 vCPUs (AMD EPYC).", "melt, quench and vibrations of the glass with PET-MAD, 6 runs (102 atoms): 2,140 to 2,190 s each on 4 vCPUs (AMD EPYC).", "r²SCAN relaxation of the glass in our DFT code, 6 runs (102 atoms): 198 to 529 s each on 16 vCPUs (AMD EPYC, Intel Xeon).", "levels of the glass in our DFT code, once with HSE06 and twice with dielectric-dependent PBE0, 6 runs (102 atoms): 435 to 1,007 s each on 16 vCPUs (AMD EPYC, Intel Xeon).", "melt and quench of the insulator on the channel with PET-MAD, 10 runs (238 atoms): 648 to 1,437 s each on 16 vCPUs (AMD EPYC, Intel Xeon).", "r²SCAN relaxation of the stack in our DFT code, 10 runs (238 atoms): 270 to 818 s each on 16 vCPUs (AMD EPYC, Intel Xeon)."]}